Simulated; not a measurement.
{"formula": "Y5Co2Ge", "space_group": "I4/mcm", "property": "relaxed structure and formation energy", "method": {"name": "r²SCAN", "program": "dft", "known_error": "On magnetic metals in our tests, it missed measured formation enthalpies by 0.08 eV per atom and volumes by 2% on average. Its competing phases and elements may have used any of our builds. Put on one zero, their energies agreed within 0.13 meV per atom in nine of ten, but about one magnetic run in fifty ended in another state."}, "notes": ["A learned potential took the relaxation's first steps, and DFT finished it. No distortion of lower symmetry was looked for, except any that an order of spins or orbitals brings, so the crystal may be unstable against one.", "The hull is built from a list of measured and predicted phases of these elements, in the same method. Most of those were relaxed by a learned potential and then loosely by DFT, which in a few left the potential's cell as it was.", "In our tests the cohesive energies of 22 transition metals missed by 0.4 eV per atom on average, and a compound carries its elements' errors in proportion.", "The states at the Fermi level are averaged over about 0.1 eV.", "A label such as Y1 counts that element's sites, in the structure's order.", "The formation energy is relative to hcp Y (ferromagnetic in r²SCAN, unlike the real metal; the moments lower that metal by about 40 meV per Y atom), ferromagnetic fcc Co (lower in r²SCAN than its usual form) and diamond Ge.", "Our list of phases has no other structure of this formula, so none was compared.", "r²SCAN puts the magnetic metals Cr, Fe and Co too low in energy beside many of their compounds, so one that has been made can seem unstable, most of all where that element is among its competing phases. In our tests, the formation energies of CoSb, Co₂P, Zr₂Co, HfCo₂, FeGe, FeSi and Cr₃Si lay about 0.1 to 0.2 eV per atom above measured ones, but those of Pt's alloys with Cr or Fe (CrPt₃, FePt, FePt₃ and Fe₃Pt) lay about as far below.", "r²SCAN can give a metal moments that are too large, or that the real one lacks, and can choose the wrong order."], "structure": {"cell": {"a": 7.437, "c": 13.758}, "sites": [["Y", "4c", 0, 0, 0], ["Y", "16l", 0.1697, 0.6697, 0.1411], ["Co", "8h", 0.3931, 0.8931, 0], ["Ge", "4a", 0, 0, 0.25]], "relaxed_in": "r²SCAN", "before_relaxation": {"source": "a calculated one from the Alexandria database", "space_group": "I4/mcm", "cell": {"a": 7.41, "c": 13.646}, "sites": [["Y", "4c", 0, 0, 0], ["Y", "16l", 0.169, 0.669, 0.1405], ["Co", "8h", 0.3873, 0.8873, 0], ["Ge", "4a", 0, 0, 0.25]]}}, "values": {"formation_energy_eV_per_atom": -0.317, "energy_above_hull_meV_per_atom": 50, "cohesive_energy_eV_per_atom": 4.56, "band_gap_eV": 0.0, "states_at_fermi_level_per_eV_per_atom": 0.59, "unenhanced_sommerfeld_coefficient_mJ_per_K2_per_mol_of_atoms": 1.39, "density_g_per_cm3": 5.54, "volume_Å3_per_atom": 23.78, "magnetic_order": "antiferromagnetic", "kind_of_order_is_decided_in_this_method": true, "net_moment_μB_per_formula_unit": 0.0, "dimensions_of_bonding": 3, "is_polar": false, "nearest_neighbours_Å": {"Co–Co": 2.25, "Y–Co": 2.87, "Y–Ge": 3.14}, "neighbours": {"Y1": "4 Co at 3.03 Å, 8 Y at 3.38 Å and 2 Ge at 3.44 Å", "Y2": "3 Co (2 at 2.87 and 1 at 3.05 Å), 2 Ge at 3.14 Å and 4 Y (2 at 3.38, 1 at 3.44 and 1 at 3.57 Å)", "Co": "1 Co at 2.25 Å and 8 Y (4 at 2.87, 2 at 3.03 and 2 at 3.05 Å)", "Ge": "10 Y (8 at 3.14 and 2 at 3.44 Å)"}, "lowest_mixture_of_other_formulas": [{"formula": "YCo", "space_group": "R-3m", "share_of_atoms": 0.5, "formation_energy_eV_per_atom": -0.116, "structure_is_from": "the Materials Project"}, {"formula": "Y5Ge3", "space_group": "P6_3/mcm", "share_of_atoms": 0.333, "formation_energy_eV_per_atom": -0.927, "structure_is_from": "the Materials Project"}, {"formula": "Y", "share_of_atoms": 0.167}], "energy_above_that_mixture_meV_per_atom": 50}, "notes_on_the_results": {"notes": ["The relaxed crystal is itself among the listed phases, one from Alexandria."]}, "run_times": {"relaxation_and_ground_state": ["The learned potential PET-OMat, first guess at the structure, which DFT may not use (16 atoms): 8 s on 4 vCPUs (Intel Xeon).", "r²SCAN single point, 2 runs (16 atoms): 33 s (147 k-points, light settings) and 42 s (32 k-points, spin-polarised) on 4 vCPUs (Intel Xeon).", "r²SCAN single point, 13 runs (spin-polarised): from 11 s (16 atoms, 147 k-points, light settings) to 2.5 min (32 atoms, 64 k-points, light settings) on 16 vCPUs, summing to 10 min.", "r²SCAN relaxation, 2 runs (spin-polarised): 25 s (16 atoms, 5×5×5 k-mesh, 6 steps) and 94 s (32 atoms, 60 k-points, 7 steps) on 16 vCPUs (AMD EPYC).", "r²SCAN single point with band energies (32 atoms, 128 k-points, bands at 76 k-points, spin-polarised): 3.3 min on 16 vCPUs (AMD EPYC).", "Together these used 4.2 vCPU-hours."]}}